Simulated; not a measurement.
{"formula": "LaAlO3", "space_group": "Pm-3m", "property": "surface energy and band edges", "of": {"face": "(1 1 0)", "termination": "half a plane of O, with LaAlO at 1.34 Å beneath it as cut"}, "method": {"name": "r²SCAN on a slab, with HSE06 for the band edges that are marked so", "program": "dft", "known_error": "In our tests on ten faces, ionisation energies were on average 0.4 eV off in HSE06 and 0.8 in r²SCAN, and up to 1.1 and 1.7 too low (MgO), and seven faces' affinities 0.3 and 0.4 eV off on average, and up to 0.9 and 1.2; the surface energy is untested."}, "notes": ["The band edges are the crystal's own, and leave out the face's states in the gap.", "The cut leaves half of one plane on each side, and a face that ends in a whole plane can have very different values.", "The cut breaks 29.6 La–O (2.68 Å) and 9.9 Al–O (1.89 Å) bonds per nm², for the two new faces together.", "The slab is bare and stoichiometric. A learned potential (PET-OMat) chose its cut and starting positions, from which r²SCAN relaxed it, with its middle held. A reconstruction may have been missed.", "The remaining notes are on the crystal's structure and ground state.", "A measured crystal that otherwise matches it is reported with a distortion to a lower symmetry, which the calculated one lacks.", "The gap in r²SCAN is typically 20 to 30% too narrow, by our tests."], "caution": "Some of these results are doubtful; see the notes after them.", "structure": {"cell": {"a": 3.787}, "sites": [["La", "1a", 0, 0, 0], ["Al", "1b", 0.5, 0.5, 0.5], ["O", "3c", 0, 0.5, 0.5]], "relaxed_in": "r²SCAN", "starting_structure": "a calculated one from the Materials Project", "slab": {"atoms": 80, "thickness_A": 21.4, "surface_cell": {"a": 5.36, "b": 7.57, "gamma": 90.0}}}, "values": {"surface_energy_J_per_m2": 1.57, "ionisation_energy_eV": 6.68, "electron_affinity_eV": 2.66, "ionisation_energy_hse06_eV": 7.38, "electron_affinity_hse06_eV": 2.52, "gap_at_face_eV": 3.83, "filled_surface_states_above_valence_top_eV": 0.19, "tensile_surface_stress_averaged_over_directions_N_per_m": 0.9, "outer_atoms_move_out_from_slab_middle_A": {"O": -0.31}}, "ground_state": {"method": "r²SCAN", "program": "dft", "energy_above_hull_meV_per_atom": 0, "magnetic_order": "none"}, "notes_on_the_results": {"notes": ["The surface stress isn't converged with thickness: a thinner slab gives 1.5 N/m."]}, "run_times": {"this_property": ["The learned potential PET-OMat, first guess at the structure, which DFT may not use (5 atoms): 14 s on 4 vCPUs (AMD EPYC).", "The learned potential PET-OMat, screening and relaxations of candidate slabs, 3 runs (at most 128 atoms): from 45 s (1 face) to 2.2 min (7 faces) on 16 vCPUs, summing to 3.9 min.", "r²SCAN relaxation in a fixed cell, 6 runs (cell with vacuum): from 56 s (60 atoms, 9 k-points, 7 steps) to 12 min (100 atoms, 6 k-points, 9 steps) on 16 vCPUs, summing to 25 min.", "r²SCAN single point, 6 runs (cell with vacuum): from 14 s (60 atoms, 12 k-points) to 88 s (100 atoms, 9 k-points) on 16 vCPUs, summing to 4.0 min.", "r²SCAN single point, 6 runs: from 3 s (10 atoms, 108 k-points) to 41 s (40 atoms, 18 k-points, cell with vacuum) on 4 vCPUs (AMD EPYC), summing to 2.1 min.", "r²SCAN single point with band energies, 3 runs (cell with vacuum): from 76 s (80 atoms, 12 k-points, bands at 22 k-points) to 3.7 min (100 atoms, 9 k-points, bands at 16 k-points) on 16 vCPUs, summing to 7.8 min.", "r²SCAN single point with band energies, 2 runs (5 atoms, bands at 1 k-point): 2 s (5×5×5 k-mesh) and 2 s (128 k-points) on 4 vCPUs (AMD EPYC).", "HSE06 single point with band energies (5 atoms, 5×5×5 k-mesh, bands at 1 k-point): 4 s on 16 vCPUs (AMD EPYC).", "HSE06 single point, 3 runs (cell with vacuum): from 11 min (40 atoms, 8 k-points) to 50 min (70 atoms, 4 k-points) on 16 vCPUs, summing to 74 min.", "Together these used 31 vCPU-hours.", "These runs were for 3 cuts of its faces together."]}}